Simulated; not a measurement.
{"formula": "PSe", "space_group": "P2_1/c", "property": "orbital make-up of the electronic states", "method": {"name": "r²SCAN+rVV10, with Löwdin's projections of the states", "program": "our DFT code", "known_error": "In our tests on 61 crystals, our DFT code and VASP agreed within 0.05 eV on a centre and 1 point on a share nine times in ten, but another choice of orbitals often changes a share by 10 to 60% of itself, and typically moves a centre by 0.1 eV, or by 0.3 for an early metal's d and 0.7 for a metal's p."}, "notes": ["Our DFT code projects the states on free atoms' orbitals, made orthogonal by Löwdin's method, and our own script averages over energy, so counts and shares are approximate.", "A shell's centre is the mean energy of the middle 80% of its filled states, over all its element's atoms, and its marks are the means around their 10% and 90% points. Its count includes its share of the bonds, so a formally empty shell has one too.", "Energies are from the valence-band top, and states are counted down to −17 eV. A shell may have gaps between its marks, so its centre is a mean and needn't be a level. Weight in a distant band can pull a mark far out, and the centre too.", "The shares of the highest filled and the lowest empty state are means over any states that are degenerate with them. Those within 0.3 eV can differ, since a flatter band nearby can outweigh that state.", "The rest of the states lies in shells that aren't named, such as most elements' outer s, or in no orbital, as between the atoms.", "These states are calculated without spin–orbit coupling, which would split Se 4p.", "The remaining notes are on the crystal's structure and ground state.", "The gap in r²SCAN+rVV10 is typically 20 to 30% too narrow, by our tests."], "caution": "The crystal's structure or ground state is in some doubt; see the notes after the results.", "values": {"filled_shells": {"P 3p": {"electrons_per_atom": 3.1, "centre_eV": null, "lower_mark_eV": null, "upper_mark_eV": -0.7}, "Se 4p": {"electrons_per_atom": 4.2, "centre_eV": -2.58, "lower_mark_eV": -7.0, "upper_mark_eV": -0.4}}, "shares_within_0.3_eV_of_the_valence_band_top_percent": {"Se 4p": 68, "P 3p": 26, "the rest": 6}, "shares_within_0.3_eV_of_the_conduction_band_bottom_percent": {"Se 4p": 39, "P 3p": 39, "the rest": 22}, "shares_of_the_highest_filled_state_percent": {"Se 4p": 75, "P 3p": 18, "the rest": 7}, "shares_of_the_lowest_empty_state_percent": {"P 3p": 48, "Se 4p": 31, "the rest": 22}}, "structure": {"cell": {"a": 11.145, "b": 7.328, "c": 11.443, "beta": 115.52}, "sites": [["P", "4e", 0.17, 0.1941, 0.2413], ["P", "4e", 0.1747, 0.6295, 0.3061], ["P", "4e", 0.2648, 0.0062, 0.1565], ["P", "4e", 0.3271, 0.6922, 0.9467], ["Se", "4e", 0.1059, 0.7141, 0.6149], ["Se", "4e", 0.1945, 0.0521, 0.428], ["Se", "4e", 0.3274, 0.0801, 0.8069], ["Se", "4e", 0.4393, 0.6078, 0.8308]], "relaxed_in": "r²SCAN+rVV10", "starting_structure": "a calculated one from the Materials Project"}, "ground_state": {"method": "r²SCAN+rVV10", "program": "our DFT code", "energy_above_hull_meV_per_atom": 0, "magnetic_order": "none"}, "notes_on_the_results": {"notes": ["Part of P 3p lies far down, among the s bands, which pull its lower mark down to −11.0 eV, and can pull its centre too, which comes out at −3.74 eV, so neither is given as a value.", "The remaining notes are on the crystal's structure and ground state.", "Learned potentials relaxed some other structures of this formula and put them higher, and DFT didn't calculate them, so one may still be lower."]}, "run_times": {"this_property": ["Our DFT code, r²SCAN+rVV10 single point with density of states (32 atoms, 36 k-points, 288-point k-mesh for the density of states): 2.2 min on 16 vCPUs (AMD EPYC)."]}}